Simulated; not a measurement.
{"formula": "BaPd2InSb", "space_group": "P4/nmm", "property": "orbital make-up of the electronic states", "method": {"name": "r²SCAN, with Löwdin's projections of the states", "program": "our DFT code", "known_error": "In our tests on 61 crystals, our DFT code and VASP agreed within 0.05 eV on a centre and 1 point on a share nine times in ten, but another choice of orbitals often changes a share by 10 to 60% of itself, and typically moves a centre by 0.1 eV, or by 0.3 for an early metal's d and 0.7 for a metal's p."}, "notes": ["Our DFT code projects the states on free atoms' orbitals, made orthogonal by Löwdin's method, and our own script averages over energy, so counts and shares are approximate.", "A shell's centre is the mean energy of the middle 80% of its filled states, over all its element's atoms, and its marks are the means around their 10% and 90% points. Its count includes its share of the bonds, so a formally empty shell has one too.", "Energies are from the Fermi level, and states are counted down to −12 eV, or −17 for Ba 5p, In 5s, In 5p, Sb 5s and Sb 5p. A shell may have gaps between its marks, so its centre is a mean and needn't be a level. Weight in a distant band can pull a mark far out, and the centre too.", "Densities of states are of both spins, and are converged to about 5%, except beside narrow peaks and in dips. Those at the Fermi level are averaged over about 0.1 eV, so beside a steep edge they take in its tail.", "The rest of the states lies in shells that aren't named, such as most elements' outer s, or in no orbital, as between the atoms. Most metals' empty p shells aren't projected on, so their neighbours' counts and shares take in part of that weight.", "The empty d shell of Ba is projected on for the shares, and not for the counts.", "The d shell of Ba is wide enough to take in part of the neighbours' states, so its weight at the Fermi level can be too high.", "These states are calculated without spin–orbit coupling, which would split Ba 5p, In 5p and Sb 5p."], "values": {"filled_shells": {"Ba 5p": {"electrons_per_atom": 6.0, "centre_eV": -13.43, "lower_mark_eV": -13.6, "upper_mark_eV": -12.7}, "Pd 4d": {"electrons_per_atom": 9.4, "centre_eV": -2.97, "lower_mark_eV": -4.2, "upper_mark_eV": -1.7}, "In 5s": {"electrons_per_atom": 1.3, "centre_eV": -5.42, "lower_mark_eV": -7.5, "upper_mark_eV": -1.3}, "In 5p": {"electrons_per_atom": 2.1, "centre_eV": -2.55, "lower_mark_eV": null, "upper_mark_eV": -0.2}, "Sb 5s": {"electrons_per_atom": 1.7, "centre_eV": -9.57, "lower_mark_eV": -10.2, "upper_mark_eV": -4.7}, "Sb 5p": {"electrons_per_atom": 3.8, "centre_eV": -2.96, "lower_mark_eV": -4.7, "upper_mark_eV": -0.4}}, "states_at_the_fermi_level_per_eV_per_atom": 0.73, "mean_states_per_eV_per_atom_in_ranges_from_the_fermi_level": {"−1.5 to 0 eV": 0.56, "−0.3 to 0 eV": 0.71, "0 to 0.3 eV": 0.54, "0 to 1.5 eV": 0.41}, "shares_at_the_fermi_level_percent": {"In 5p": 27, "Sb 5p": 22, "Ba 5d": 21, "Pd 4d": 21, "In 5s": 1, "Sb 5s": 1, "the rest": 6}, "states_at_the_fermi_level_per_eV_per_atom_of_its_element": {"Ba 5d": 0.78, "Pd 4d": 0.39, "In 5s": 0.051, "In 5p": 0.97, "Sb 5s": 0.045, "Sb 5p": 0.8}}, "structure": {"origin_choice": 2, "cell": {"a": 4.739, "c": 10.909}, "sites": [["Ba", "2c", 0.25, 0.25, 0.2388], ["Pd", "2a", 0.75, 0.25, 0], ["Pd", "2c", 0.25, 0.25, 0.6305], ["In", "2b", 0.75, 0.25, 0.5], ["Sb", "2c", 0.25, 0.25, 0.8773]], "relaxed_in": "r²SCAN", "starting_structure": "a calculated one from the Open Quantum Materials Database"}, "ground_state": {"method": "r²SCAN", "program": "our DFT code", "energy_above_hull_meV_per_atom": 49, "magnetic_order": "none"}, "notes_on_the_results": {"notes": ["Part of In 5p lies far down, among the s bands, which pull its lower mark down to −6.9 eV, so that isn't given as a value.", "Within 1.5 eV of the Fermi level the density of states, per eV and atom and averaged over about 0.1 eV, is highest (0.77) at −0.05 eV. It stays above half of that from −1.23 to +0.58 eV. Within 1.5 eV of the Fermi level it is lowest (0.32) at −1.30 eV."]}, "run_times": {"this_property": ["Our DFT code, r²SCAN single point with density of states, 2 runs (10 atoms, 256 k-points, 1,176-point k-mesh for the density of states): 20 to 22 s each on 16 vCPUs (AMD EPYC).", "Of these, the runs added for the analysis of the shells (methods run: r²SCAN) used 5.9 vCPU-minutes.", "Of these, the runs added for the analysis of the Fermi level (methods run: r²SCAN) used 5.3 vCPU-minutes.", "A calculation may also rest on runs that weren't added for it."]}}